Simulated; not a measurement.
{"formula": "Li2FeF4", "space_group": "P2_1/c", "property": "refractive index and optical absorption", "method": {"name": "r²SCAN+U by independent particles, moved to HSE06's gap, without excitons, local fields, phonons or spin–orbit coupling", "program": "dft", "known_error": "We have no test on magnets, and in our tests on 54 other crystals with direct gaps over 1.2 eV, it missed the refractive index measured below the gap by 3% on average."}, "notes": ["In a magnet one shift for all transitions is crude, and those within an ion's own shell, which colour many such crystals, are missing.", "The onsets share the error of HSE06's gap. In our tests on 44 magnetic insulators of 3d metals, HSE06 missed the measured gap, mostly an edge of absorption, by 0.7 eV on average, and was usually too wide.", "The remaining notes are on the crystal's structure and ground state.", "In our tests on five chlorides and bromides, the gap in r²SCAN with a U was up to 1.5 eV too narrow. We have tested no fluoride, whose gap may be several eV too narrow.", "r²SCAN+U can choose the wrong magnetic order, or give one to a crystal that really has none."], "structure": {"cell": {"a": 5.829, "b": 5.205, "c": 5.296, "beta": 113.56}, "sites": [["Li", "4e", 0.3489, 0.0377, 0.6258], ["Fe", "2a", 0, 0, 0], ["F", "4e", 0.1304, 0.6558, 0.2362], ["F", "4e", 0.3489, 0.139, 0.2744]], "relaxed_in": "r²SCAN+U (U = 2.5 eV on Fe)", "starting_structure": "a calculated one from the Materials Project"}, "values": {"refractive_index_at_long_wavelengths": 1.45, "electronic_permittivity": 2.11, "refractive_index_at_589_nm": 1.46, "birefringence_at_long_wavelengths": 0.006, "birefringence_at_589_nm": 0.007, "abbe_number": 75, "onset_of_direct_absorption_at_1_per_μm_eV": 6.17, "onset_above_band_gap_eV": 1.85, "onset_of_direct_absorption_at_10_per_μm_eV": 7.18, "direct_absorption_at_589_nm_per_μm": 0, "efficiency_of_an_ideal_solar_cell_0.5_μm_thick_by_direct_absorption_percent": 0.0}, "ground_state": {"method": "r²SCAN+U", "program": "dft", "energy_above_hull_meV_per_atom": 32, "magnetic_order": "antiferromagnetic"}, "notes_on_the_results": {"notes": ["Every transition is moved up by 0.74 eV, which makes the least direct gap 4.35 eV, as in HSE06. The band gap in HSE06 is 4.32 eV, and without phonons nothing is absorbed between the two.", "The transition across r²SCAN+U's least direct gap, at Γ, is forbidden or nearly so: its Kane energy 2|p|²/m is under 0.01 eV. No transition at that point up to 3.0 eV higher has a mean Kane energy of 1 eV.", "Direct absorption that is under 1 per μm, but can still matter in a thick piece, begins at the least direct gap of 4.35 eV.", "Some polarisation reaches 1 per μm at 6.16 eV, and each has done so by 6.87 eV. But they don't all reach it at once until 7.19 eV.", "Up to 11 eV, the mean ε₂, smoothed by 0.1 eV, has peaks of 0.22 at 6.6 eV, 0.36 at 7.2 eV and 1.4 at 9.8 eV.", "The remaining notes are on the crystal's structure and ground state.", "The crystal's relaxation began in space group P2_1 with 14 atoms in the primitive cell, and ended within 0.03 Å of the higher symmetry of space group P2_1/c."]}, "run_times": {"this_property": ["HSE06 single point with band energies (14 atoms, 36 k-points, bands at 7 k-points, spin-polarised): 54 s on 16 vCPUs (Intel Xeon).", "r²SCAN+U single point with independent-particle optics (14 atoms, 252 k-points, 96 bands, k·p interpolation between the k-points, spin-polarised): 97 s on 16 vCPUs (Intel Xeon).", "r²SCAN+U single point with independent-particle optics (14 atoms, 252 k-points, 1 k-point for the optics, 33 empty bands, spin-polarised): 46 s on 16 vCPUs (AMD EPYC).", "Together these used 53 vCPU-minutes."]}}